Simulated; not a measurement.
{"formula": "CrRh8", "space_group": "I4/mmm", "property": "relaxed structure and formation energy", "method": {"name": "r²SCAN", "program": "dft", "known_error": "On magnetic metals in our tests, it missed measured formation enthalpies by 0.08 eV per atom and volumes by 2% on average. Its competing phases and elements may have used one too. Put on one zero, their energies agreed within 0.13 meV per atom in nine of ten, but about one magnetic run in fifty ended in another state."}, "notes": ["A learned potential took the relaxation's first steps, and DFT finished it. No distortion of lower symmetry was looked for, except any that an order of spins or orbitals brings, so the crystal may be unstable against one.", "The hull is built from a list of measured and predicted phases of these elements, in the same method. Most of those were relaxed by a learned potential and then loosely by DFT, which in a few left the potential's cell as it was.", "In our tests the cohesive energies of 22 transition metals missed by 0.4 eV per atom on average, and a compound carries its elements' errors in proportion.", "The states at the Fermi level are averaged over about 0.1 eV.", "A label such as Rh1 counts that element's sites, in the structure's order.", "The formation energy is relative to antiferromagnetic bcc Cr and fcc Rh.", "Our list of phases has no other structure of this formula, so none was compared.", "r²SCAN puts the magnetic metals Cr, Fe and Co too low in energy beside many of their compounds, so one that has been made can seem unstable, most of all where that element is among its competing phases. In our tests, the formation energies of CoSb, Co₂P, Zr₂Co, HfCo₂, FeGe, FeSi and Cr₃Si lay about 0.1 to 0.2 eV per atom above measured ones, but those of Pt's alloys with Cr or Fe (CrPt₃, FePt, FePt₃ and Fe₃Pt) lay about as far below.", "r²SCAN can give a metal moments that are too large, or that the real one lacks, and can choose the wrong order."], "structure": {"cell": {"a": 8.054, "c": 3.789}, "sites": [["Cr", "2a", 0, 0, 0], ["Rh", "8h", 0.3359, 0.3359, 0], ["Rh", "8i", 0.3311, 0, 0]], "relaxed_in": "r²SCAN", "before_relaxation": {"source": "a calculated one, made by putting other elements into a structure from the Materials Project or the Crystallography Open Database and relaxing it with the learned potential PET-OMat", "space_group": "I4/mmm", "cell": {"a": 8.085, "c": 3.794}, "sites": [["Cr", "2a", 0, 0, 0], ["Rh", "8h", 0.3385, 0.3385, 0], ["Rh", "8i", 0.3293, 0, 0]]}}, "values": {"formation_energy_eV_per_atom": -0.065, "energy_above_hull_meV_per_atom": 3, "cohesive_energy_eV_per_atom": 5.29, "band_gap_eV": 0.0, "states_at_fermi_level_per_eV_per_atom": 1.13, "unenhanced_sommerfeld_coefficient_mJ_per_K2_per_mol_of_atoms": 2.67, "density_g_per_cm3": 11.83, "volume_Å3_per_atom": 13.65, "magnetic_order": "ferrimagnetic", "kind_of_order_is_decided_in_this_method": true, "net_moment_μB_per_formula_unit": 0.26, "dimensions_of_bonding": 3, "is_polar": false, "nearest_neighbours_Å": {"Rh–Rh": 2.64, "Cr–Rh": 2.66}, "neighbours": {"Cr": "12 Rh (8 at 2.66 and 4 at 2.67 Å) [cuboctahedron]", "Rh1": "10 Rh at 2.64 to 2.72 Å and 2 Cr at 2.66 Å [cuboctahedron]", "Rh2": "1 Cr at 2.67 Å and 11 Rh at 2.67 to 2.72 Å [cuboctahedron]"}, "shortest_distances_of_other_pairs_Å": {"Cr–Cr": 3.79}, "lowest_mixture_of_other_formulas": [{"formula": "Rh", "share_of_atoms": 0.556}, {"formula": "CrRh3", "space_group": "Pm-3m", "share_of_atoms": 0.444, "formation_energy_eV_per_atom": -0.155, "structure_is_from": "the Materials Project"}], "energy_above_that_mixture_meV_per_atom": 3}, "notes_on_the_results": {"notes": ["The relaxed crystal is itself among the listed phases, one from OQMD."]}, "run_times": {"relaxation_and_ground_state": ["The learned potential PET-OMat, first guess at the structure, which DFT may not use (9 atoms): 10 s on 4 vCPUs (AMD EPYC).", "r²SCAN single point, 2 runs (9 atoms, spin-polarised): 19 s (81 k-points) and 36 s (375 k-points, light settings) on 4 vCPUs (AMD EPYC).", "r²SCAN relaxation, 3 runs (spin-polarised): from 11 s (9 atoms, 320 k-points, 5 steps) to 82 s (36 atoms, 80 k-points, 5 steps) on 16 vCPUs, summing to 1.9 min.", "r²SCAN relaxation (9 atoms, 320 k-points, 6 steps): 14 s on 4 vCPUs (AMD EPYC).", "r²SCAN single point, 4 runs (9 atoms): from 8 s (375 k-points, light settings) to 23 s (648 k-points, spin-polarised) on 4 vCPUs (AMD EPYC), summing to 58 s.", "r²SCAN single point, 6 runs (spin-polarised): from 10 s (18 atoms, 192 k-points, light settings) to 67 s (36 atoms, 216 k-points) on 16 vCPUs (AMD EPYC), summing to 2.4 min.", "r²SCAN single point with band energies (9 atoms, 648 k-points, bands at 159 k-points, spin-polarised): 18 s on 16 vCPUs (AMD EPYC).", "Together these used 83 vCPU-minutes."]}}